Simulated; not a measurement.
{"formula": "ScGa", "space_group": "Cmcm", "property": "magnetic moments under pressure", "method": {"name": "r²SCAN, from cells of slightly less and more volume with the shape and atoms relaxed, at 0 K", "program": "dft", "known_error": "In our tests of r²SCAN on three strongly magnetic metals, the net moment's fall with pressure was within 12% of the measured one in two of them, but three times too small in YFe₂, and in 29 crystals whose d ln m/d ln V was 1 or more, another meta-GGA found no magnetic order in half, and typically differed by a factor of two in the rest."}, "caution": "The crystal's structure or ground state is in some doubt; see the notes after the results.", "values": {"log_moment_slope_with_log_volume": 0.36, "hydrostatic_bulk_modulus_GPa": 82.4}, "structure": {"cell": {"a": 4.039, "b": 10.174, "c": 3.876}, "sites": [["Sc", "4c", 0, 0.1381, 0.25], ["Ga", "4c", 0, 0.4199, 0.25]], "relaxed_in": "r²SCAN", "starting_structure": "a measured one from the Crystallography Open Database"}, "ground_state": {"method": "r²SCAN", "program": "dft", "energy_above_hull_meV_per_atom": 0, "magnetic_order": "ferromagnetic", "kind_of_order_is_decided_in_this_method": false}, "notes_on_the_results": {"notes": ["With 2% less and more volume (steps of 0.02 in ln V), and the shape and atoms relaxed, in the same magnetic order, the pressure changes by +1.71 and −1.58 GPa, which is a bulk modulus of 82.4 GPa. Each 1% of volume changes a by 0.40%, b by 0.29% and c by 0.31%.", "The integral of the spin density's size, which is 0.11 μB per atom, changes by −0.83% when squeezed and by +0.61% when stretched, so d ln m/d ln V is 0.36. The net moment changes by −0.001 and +0.001 μB per formula unit.", "The remaining notes are on the crystal's structure and ground state.", "Learned potentials relaxed some other structures of this formula and put them higher, and DFT didn't calculate them, so one may still be lower.", "The magnetic order is undecided, since the lowest states are too close to rank with confidence. DFT often gives a metal weak moments that the real one lacks, so this one's may not be real."]}, "run_times": {"this_property": ["r²SCAN relaxation in a fixed cell, 6 runs (4 atoms, 2,646 k-points, spin-polarised): from 23 s (1 step) to 2.2 min (5 steps) on 16 vCPUs, summing to 7.0 min."]}}